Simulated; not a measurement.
{"formula": "Mn7C3", "space_group": "Pnma", "property": "relaxed structure and formation energy", "method": {"name": "r²SCAN", "program": "dft", "known_error": "On magnetic metals in our tests, it missed measured formation enthalpies by 0.08 eV per atom and volumes by 2% on average. Its competing phases and elements may have used any of our builds. Put on one zero, their energies agreed within 0.13 meV per atom in nine of ten, but about one magnetic run in fifty ended in another state."}, "notes": ["DFT took every step of the relaxation. No distortion of lower symmetry was looked for, except any that an order of spins or orbitals brings, so the crystal may be unstable against one.", "The hull is built from a list of measured and predicted phases of these elements, in the same method. Most of those were relaxed by a learned potential and then loosely by DFT, which in a few left the potential's cell as it was.", "In our tests the cohesive energies of 22 transition metals missed by 0.4 eV per atom on average, and a compound carries its elements' errors in proportion.", "The states at the Fermi level are averaged over about 0.1 eV.", "A label such as Mn1 counts that element's sites, in the structure's order.", "Our list of phases has no other structure of this formula, so none was compared.", "r²SCAN can give a metal moments that are too large, or that the real one lacks, and can choose the wrong order.", "r²SCAN's large moments on Mn made several metals' volumes over 5% too large in our tests."], "caution": "Some of these results are doubtful; see the notes after them.", "values": {"formation_energy_eV_per_atom": 0.009, "energy_above_hull_meV_per_atom": 86, "cohesive_energy_eV_per_atom": 4.54, "band_gap_eV": 0.0, "states_at_fermi_level_per_eV_per_atom": 0.51, "unenhanced_sommerfeld_coefficient_mJ_per_K2_per_mol_of_atoms": 1.21, "density_g_per_cm3": 6.83, "volume_Å3_per_atom": 10.23, "magnetic_order": "antiferromagnetic", "kind_of_order_is_decided_in_this_method": true, "net_moment_μB_per_formula_unit": 0.0, "dimensions_of_bonding": 3, "is_polar": false, "nearest_neighbours_Å": {"Mn–C": 1.99}, "neighbours": {"Mn1": "3 C (1 at 1.99 and 2 at 2.06 Å) and 11 Mn at 2.55 to 2.91 Å", "Mn2": "2 C at 2.13 Å (96° apart) and 11 Mn at 2.54 to 2.78 Å [2 more C at 2.79 Å]", "Mn3": "3 C (2 at 2.01 and 1 at 2.05 Å) and 12 Mn at 2.56 to 2.94 Å", "Mn4": "3 C (1 at 2.05, 1 at 2.11 and 1 at 2.19 Å) and 11 Mn at 2.55 to 2.91 Å", "Mn5": "4 C (3 at 2.09 to 2.21 and 1 at 2.52 Å) and 11 Mn at 2.54 to 2.94 Å", "C1": "8 Mn (6 at 1.99 to 2.11 and 2 at 2.52 Å)", "C2": "7 Mn at 2.01 to 2.21 Å"}, "lowest_mixture_of_other_formulas": [{"formula": "Mn2C", "space_group": "Pnnm", "share_of_atoms": 0.75, "formation_energy_eV_per_atom": -0.077, "structure_is_by_analogy": true}, {"formula": "Mn4C", "space_group": "Pm-3m", "share_of_atoms": 0.25, "formation_energy_eV_per_atom": -0.076, "structure_is_from": "our own calculations"}], "energy_above_that_mixture_meV_per_atom": 86}, "measured": ["Measured at 298 K: a = 4.543 Å, b = 6.954 Å and c = 11.973 Å (Acta Chemica Scandinavica, 1991; COD 1559492). The relaxed volume is 8.2% larger. In the measured cell, the relaxed fractional coordinates put every atom within 0.17 Å of its measured place. One Mn atom's nearest neighbours in the measured crystal include C at 1.81 Å, and in the relaxed one those two lie 2.05 Å apart.", "Measured: density 7.356 g/cm³ (X-ray).", "Measured: formation enthalpy -112.2 kJ/mol, or -0.1163 eV/atom (298 K).", "Measured: formation enthalpy -112.2 kJ/mol (298 K).", "Measured: volume 9.46 Å³/atom (298 K, diffraction).", "Measured: volume 9.47 Å³/atom (diffraction)."], "structure": {"cell": {"a": 4.76, "b": 7.096, "c": 12.116}, "sites": [["Mn", "4c", 0.0843, 0.25, 0.1271], ["Mn", "4c", 0.2825, 0.25, 0.6943], ["Mn", "4c", 0.2703, 0.25, 0.9117], ["Mn", "8d", 0.0659, 0.0643, 0.307], ["Mn", "8d", 0.2505, 0.564, 0.0155], ["C", "4c", 0.468, 0.25, 0.0623], ["C", "8d", 0.0475, 0.0262, 0.86]], "relaxed_in": "r²SCAN", "before_relaxation": {"source": "a measured one from the Crystallography Open Database", "space_group": "Pnma", "cell": {"a": 4.543, "b": 6.954, "c": 11.973}, "sites": [["Mn", "4c", 0.097, 0.25, 0.14], ["Mn", "4c", 0.275, 0.25, 0.682], ["Mn", "4c", 0.28, 0.25, 0.92], ["Mn", "8d", 0.059, 0.08, 0.304], ["Mn", "8d", 0.24, 0.55, 0.015], ["C", "4c", 0.456, 0.25, 0.056], ["C", "8d", 0.041, 0.038, 0.854]]}}, "notes_on_the_results": {"notes": ["Its volume ends 8% larger than in the measured structure from which it began, which is beyond the usual error.", "Through its 2 to 4 C, each Mn shares edges with 1 to 5 Mn, and corners with 10 to 17 Mn (Mn–C–Mn 73 to 153°).", "The formation energy is relative to antiferromagnetic δ-Mn (lower in r²SCAN than its usual form) and graphite.", "The relaxed crystal is itself among the listed phases, one from the Materials Project, and the Materials Project or the COD lists a sample in its space group."]}, "run_times": {"relaxation_and_ground_state": ["The learned potential PET-OMat, first guess at the structure, which DFT may not use (40 atoms): 8 s on 4 vCPUs (Intel Xeon).", "r²SCAN single point, 8 runs (40 atoms, spin-polarised): from 5.8 min to 14 min (both of those: 126 k-points, light settings) on 16 vCPUs, summing to 79 min.", "r²SCAN single point, 19 runs (spin-polarised, light settings): from 9.6 min (40 atoms, 126 k-points) to 92 min (80 atoms, 60 k-points) on 32 vCPUs, summing to 10 h.", "r²SCAN relaxation, 20 runs (40 atoms, spin-polarised): from 1.7 min (96 k-points, 2 steps) to 10 min (108 k-points, 18 steps) on 16 vCPUs, summing to 95 min.", "r²SCAN relaxation (40 atoms, 96 k-points, spin-polarised, 2 steps): 5 s on one H100 GPU.", "r²SCAN relaxation (40 atoms, 40 k-points, spin-polarised, 8 steps): 2.8 min on 4 vCPUs (Intel Xeon 6975P-C).", "r²SCAN single point, 221 runs: from 17 s (40 atoms, 126 k-points, light settings) to 5.6 min (40 atoms, 126 k-points, spin-polarised, light settings) on 16 vCPUs, summing to 5.7 h.", "r²SCAN single point, 2 runs (40 atoms, 210 k-points, spin-polarised): 2.5 to 2.6 min each on 4 vCPUs.", "r²SCAN single point, with its SCF unconverged, 18 runs (spin-polarised, light settings): from 9.9 min (40 atoms, 126 k-points) to 55 min (80 atoms, 60 k-points) on 16 vCPUs (AMD EPYC), summing to 6.9 h.", "r²SCAN single point with band energies (40 atoms, 210 k-points, bands at 127 k-points, spin-polarised): 3.5 min on 16 vCPUs (AMD EPYC).", "Together these used 580 vCPU-hours and 5 s of an H100."]}}